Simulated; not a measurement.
{"formula": "Ni5SnSi", "space_group": "P4/mmm", "property": "band gap", "method": {"name": "HSE06, without phonons or spin–orbit coupling", "program": "dft", "known_error": "In our tests HSE06 closed several narrow gaps, of up to 0.3 eV, and an optical one of 0.75 eV. A zero can also be false where the real crystal has a lower symmetry."}, "structure": {"cell": {"a": 3.703, "c": 6.303}, "sites": [["Ni", "1a", 0, 0, 0], ["Ni", "4i", 0, 0.5, 0.2926], ["Sn", "1c", 0.5, 0.5, 0], ["Si", "1b", 0, 0, 0.5]], "relaxed_in": "r²SCAN", "starting_structure": "a calculated one from the Alexandria database"}, "values": {"band_gap_eV": 0.0, "band_gap_with_spin_orbit_eV": null}, "ground_state": {"method": "r²SCAN", "program": "dft", "energy_above_hull_meV_per_atom": 54, "band_gap_eV": 0.0, "band_gap_with_spin_orbit_eV": 0.0, "magnetic_order": "none"}, "notes_on_the_results": {"notes": ["HSE06 with spin–orbit coupling wasn't run, since so plain a metal would have no gap with it either."]}, "run_times": {"this_property": ["HSE06 single point with band energies (7 atoms, 216 k-points, bands at 4 k-points): 12 s on 16 vCPUs (AMD EPYC)."]}}